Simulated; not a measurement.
{"formula": "BaHCl", "space_group": "P4/nmm", "property": "spin–orbit splittings at the band edges", "method": {"name": "r²SCAN with spin–orbit coupling", "program": "dft", "known_error": "In our tests on 11 semiconductors with no atom heavier than tellurium, r²SCAN's split-off energies were typically 5% under the measured ones (in Carrier and Wei, arXiv:cond-mat/0403409), while its gaps are usually too narrow, and its spin splittings have had only one test against measurement (Sakano et al., arXiv:1205.3005)."}, "notes": ["The bands, and so the gap, were made self-consistent with spin–orbit coupling, with no atom moved.", "The crystal has an inversion, which with time reversal keeps every level twofold, so no band's spins are split.", "The remaining notes are on the crystal's structure and ground state.", "The gap in r²SCAN is typically 20 to 30% too narrow, by our tests."], "values": {"r²SCAN_gap_without_the_coupling_eV": 3.79, "r²SCAN_gap_with_the_coupling_eV": 3.79, "valence_top_at": "Z", "conduction_bottom_at": "Z", "valence_spin_splitting_meV": 0, "valence_spin_splitting_coefficient_α_eV_Å": 0, "conduction_spin_splitting_meV": 0, "conduction_spin_splitting_coefficient_α_eV_Å": 0}, "structure": {"origin_choice": 2, "cell": {"a": 4.401, "c": 7.233}, "sites": [["Ba", "2c", 0.25, 0.25, 0.2075], ["H", "2a", 0.75, 0.25, 0], ["Cl", "2c", 0.25, 0.25, 0.654]], "relaxed_in": "r²SCAN", "starting_structure": "a measured one from the Crystallography Open Database"}, "ground_state": {"method": "r²SCAN", "program": "dft", "energy_above_hull_meV_per_atom": 0, "magnetic_order": "none"}, "notes_on_the_results": {"notes": ["Without the coupling, neither edge is a threefold level that lies clear of the other bands, so no split-off energy is given."]}, "run_times": {"this_property": ["r²SCAN+SOC single point with band energies (6 atoms, 64 k-points, with a search for the band edges over many further k-points): 7 s on 16 vCPUs (AMD EPYC)."]}}